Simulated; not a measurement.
{"formula": "CaCO3", "space_group": "Pnma", "property": "refractive index and optical absorption", "method": {"name": "r²SCAN by independent particles, moved to HSE06's gap, without excitons, local fields, phonons or spin–orbit coupling", "program": "dft", "known_error": "In our tests on 54 crystals with direct gaps over 1.2 eV, it missed the refractive index measured below the gap by 3% on average, while Abbe numbers were about a quarter too high, and absorption near the edge was often only half the measured."}, "notes": ["Local fields, which are strong in a molecule or a molecular ion, would lower the index most along its bonds, and can halve the birefringence, though they hardly changed a carbonate's.", "The onsets share the error of HSE06's gap. In our tests on 19 crystals other than halides to which it gave over 6 eV, HSE06 missed the measured gap, mostly an edge of absorption, by 0.65 eV on average, and was usually too narrow.", "The remaining notes are on the crystal's structure and ground state.", "A crystal with this formula and space group has been made, but this one began from another, predicted structure, and needn't have the same arrangement of atoms.", "The gap in r²SCAN is typically 20 to 30% too narrow, by our tests."], "structure": {"cell": {"a": 6.592, "b": 8.487, "c": 4.436}, "sites": [["Ca", "4a", 0, 0, 0], ["C", "4c", 0.1324, 0.25, 0.4756], ["O", "4c", 0.0357, 0.25, 0.2258], ["O", "8d", 0.181, 0.1178, 0.5993]], "relaxed_in": "r²SCAN", "starting_structure": "a calculated one from the Materials Project"}, "values": {"refractive_index_at_long_wavelengths": 1.61, "electronic_permittivity": 2.6, "refractive_index_at_589_nm": 1.63, "refractive_index_at_589_nm_by_polarisation": {"along a": 1.56, "along b": 1.68, "along c": 1.63}, "birefringence_at_long_wavelengths": 0.117, "birefringence_at_589_nm": 0.122, "abbe_number": 66, "onset_of_direct_absorption_at_1_per_μm_eV": 7.38, "onset_above_band_gap_eV": 0.48, "onset_of_direct_absorption_at_10_per_μm_eV": 8.44, "direct_absorption_at_589_nm_per_μm": 0, "efficiency_of_an_ideal_solar_cell_0.5_μm_thick_by_direct_absorption_percent": 0.0}, "measured": ["Measured on CaCO3 (calcite, R-3c): electronic permittivity 2.683 (in the basal plane, extrapolated from visible refractive index, refractive index dispersion).", "Measured on CaCO3 (R-3c): electronic permittivity 2.17 (along c, infrared reflectance).", "Measured on CaCO3 (calcite, R-3c): electronic permittivity 2.182 (along c, extrapolated from visible refractive index, refractive index dispersion).", "Measured: refractive index 1.632 (aragonite, at 589 nm, mean refractive index over directions).", "Measured: refractive index 1.633 (aragonite, single crystal, at 589 nm, mean of the principal indices).", "Measured: refractive index 1.63 (aragonite, at 589 nm, average over directions).", "Measured: refractive index 1.63 (aragonite, at 589 nm, mean of principal indices).", "Measured: refractive index 1.633 (aragonite, single crystal, at 589 nm, mean of principal indices).", "Measured: size of the birefringence 0.156 (aragonite, at 589 nm).", "Measured: size of the birefringence 0.155 (aragonite, at 589 nm)."], "ground_state": {"method": "r²SCAN", "program": "dft", "energy_above_hull_meV_per_atom": 13, "magnetic_order": "none"}, "notes_on_the_results": {"notes": ["Every transition is moved up by 1.37 eV, which makes the least direct gap 6.90 eV, as in HSE06. That is also its band gap.", "The transition across r²SCAN's least direct gap, at Γ, is forbidden or nearly so: its Kane energy 2|p|²/m is under 0.01 eV. The first transition at that point whose mean Kane energy is 1 eV or more lies 1.42 eV higher.", "Direct absorption that is under 1 per μm, but can still matter in a thick piece, begins at the least direct gap of 6.90 eV.", "Some polarisation reaches 1 per μm at 7.29 eV, and at 8.34 eV all of them do, a spread of 1.05 eV. By axis, it is first reached at 7.90 eV along a, 7.29 eV along b and 8.34 eV along c.", "Up to 14 eV, the mean ε₂, smoothed by 0.1 eV, has peaks of 5.0 at 9.1 eV, 2.3 at 10.7 eV and 2.2 at 13.0 eV.", "The remaining notes are on the crystal's structure and ground state.", "The crystal lies 13 meV per atom above another structure of this formula, a measured one (COD 9000965) in space group R-3c."]}, "run_times": {"this_property": ["HSE06 single point with band energies (20 atoms, 45 k-points, bands at 8 k-points): 11 s on 16 vCPUs (AMD EPYC).", "r²SCAN single point with independent-particle optics (20 atoms, 80 k-points, 40-point k-mesh for the optics, 144 bands, k·p interpolation between the k-points): 1.7 min on 4 vCPUs (Intel Xeon).", "r²SCAN single point with independent-particle optics (20 atoms, 80 k-points, 1 k-point for the optics, 60 empty bands): 30 s on 4 vCPUs (Intel Xeon).", "Together these used 12 vCPU-minutes."]}}